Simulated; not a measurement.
{"what": "Modifying a surface, as before an etch: O replaced by 2 F, on a rearranged form of fluorinated hexagonal La₂O₃(0001), with F", "coverage": "6 exchanges in the cell, which is 5.0 per nm², or 2/3 for each (1×1) cell of the unreconstructed face", "series": "The coverage changes, through 1, 2, 3, 4 and 6 in the cell.", "method": "Plane-wave PAW DFT in our DFT code, with a smooth cutoff centred on 570 eV, a Γ-centred 2×2 mesh, a dipole correction, and Gaussian smearing of 0.02 eV, extrapolated to zero. Slabs and gases were relaxed in r²SCAN+rVV10. RPBE, rev-vdW-DF2 and HSE06 are single points on the r²SCAN+rVV10 structures and lattice, and of those only rev-vdW-DF2 has dispersion. The cell keeps the untreated lattice, so a modified layer can be strained. Energies have no zero-point, thermal or spin–orbit terms, and none is a barrier. Each slab's energy had a search for lower electronic states, spin-polarised ones included (a lighter one in HSE06). Each gas is the lowest of a few shapes, in each functional's own lowest spin, which needn't be the measured ground state.", "starting_surface": "La₃₆F₁₈O₄₅, over 120.3 Å². The slab was cut from the bulk crystal, with 2 layers of five planes, of which the lowest is held. Some of the top layer's O were each exchanged for two F, at places that were sought with the learned potential PET-MAD and ranked in r²SCAN+rVV10. That layer is an oxyfluoride, with about a quarter of the F below the surface. Its back is bare and relaxed. The ending has many forms. This is the lowest that a search found in this cell, and an adsorbate may bring about a lower one. All that, and any count in its name, describes the surface as it was first made. A further search with nothing added, on learned potentials and then in DFT, found a rearranged form, which is the start here. Its energy against the first, in eV a cell, is -5.70 in r²SCAN+rVV10, -5.58 in RPBE and -5.46 in rev-vdW-DF2. Back bonds broken: 10 La–O and 21 La–F. New ones: 32 La–F and 12 La–O. Atoms other than H, N, O, S and halogens that lie over 1.2 Å from the first places that they best match: 9 La (up to 2.3 Å). A real surface needn't have this form.", "search": "Basin hopping with short anneals, on the learned potentials PET-MAD-XS and PET-MAD-S (1.6), which have no spin, tried 19,708 structures, with the added atoms on the surface, in its bonds and beneath it. From the lowest, 200 more were tried on another learned potential. The lowest from a search that began on the surface as it was first made was a start and a candidate too. The surface's own atoms could move, but none was added or lost beyond the exchange, which fixes only the net composition. A structure didn't count if a molecule had come off, if two like added atoms had bonded, if one lay among the held atoms, or if it stood over 6 Å above the starting top. DFT calculated 21 of them and relaxed 20, with PET-MAD-S choosing the optimiser's steps. The lowest in this cell needn't be the real surface's form, nor one that it can reach.", "known_errors": "This surface's values haven't been checked against measurements. On elemental metals, r²SCAN+rVV10 overbound 14 measured adatoms by a mean 12% of their bonds (0.41 eV), and RPBE erred by 5%. Against nine measured enthalpies of reactions among main-group gases, the bare electronic energies were off by a mean 2% (0.16 eV) in r²SCAN+rVV10, 8% in RPBE, 5% in rev-vdW-DF2 and 2% in HSE06. Against four of tungsten's fluorides, which also lack spin–orbit coupling, r²SCAN+rVV10 overbound by a mean 7% (0.9 eV). Removal energies haven't been checked against measurements, and aren't etch rates. They can jump by several eV between coverages, with how well the hole heals. Of about 1,600 whose remaining atoms another calculation also reached, a fifth were over 10% lower with the rest in its lowest known form. RPBE's removal energies can be far below the others'. In one test each on Si, TiN and HfO₂, relaxing the slabs in RPBE at its own volume raised them by 1, 5 and 19% (up to 0.65 eV), which closed under a fifth of that difference. A second search, twice as hard and from another seed, ended over 0.05 eV a cell above or below the first in 3 of 78 plain overlayers, and in 33 of 76 rebuilt layers. Those 33 differed by a median 3% of the mean reaction energy (0.04 eV), and four by over 10%. On the same structures and one k-point, VASP differed from our DFT code by a mean 0.7% in both 173 reaction energies (0.01 eV) and 100 removal energies (0.03 eV). Lower structures can still have been missed. A rebuilt layer's shift of levels depends on the structure that its search ended in, which all the methods share. In 76 such layers a second search moved it by a mean 22% (0.24 eV) in r²SCAN+rVV10, and by up to 2 eV, with a change of sign. It moved 78 plain overlayers' shifts by a mean 4%, and seven of those by 0.05 to 0.5 eV.", "lowest_structure_in_r²SCAN+rVV10": "Back bonds broken in the cell, besides those of the atoms that were exchanged: 0. Added atoms that lie beneath a neighbour: 6.", "reaction_energies_eV (negative is downhill)": [{"reaction": "O(surface) + 2 HF(g) → 2 F(surface) + H₂O(g)", "mean_from_the_starting_surface": {"r²SCAN+rVV10": -2.49, "RPBE": -1.82, "rev-vdW-DF2": -2.2, "HSE06": -2.21}, "methods_on_its_sign": "they agree", "mean_from_4_to_6_in_the_cell": {"r²SCAN+rVV10": -2.59, "RPBE": -2.13, "rev-vdW-DF2": -2.34, "HSE06": -2.38}}, {"reaction": "O(surface) + F₂(g) → 2 F(surface) + 1/2 O₂(g)", "mean_from_the_starting_surface": {"r²SCAN+rVV10": -5.63, "RPBE": -4.86, "rev-vdW-DF2": -5.19, "HSE06": -5.4}, "methods_on_its_sign": "they agree"}], "taking_off_an_atom": {"about": "The energy to take one atom of the surface into the gas, alone or with ligands from within 5 Å. PET-MAD-S ranked up to 12 unlike atoms that have enough within that reach, mostly with only their own and the nearest others, and DFT relaxed what the easiest of those left behind. That had no further search, so each value is an upper bound on its reaction's energy in this cell. A lone atom was taken from a modified site. Bonds and moves are net changes, since a like atom can drop into the hole. Only these products were tried.", "from_this_surface": [{"leaves_as": "LaF₃(g)", "its_unpaired_electrons_in_r²SCAN+rVV10": 0, "energy_eV": {"r²SCAN+rVV10": 5.66, "RPBE": 2.58, "rev-vdW-DF2": 4.8, "HSE06": 4.24}, "methods_on_the_sign": "they agree", "bonds_cut": {"La–F": 10}, "net_bonds_gained_by_the_rest": {"La–F": -2}, "its_ligands": "It had 3 of its 3 ligands already.", "atoms_tried": 3, "largest_move_of_the_rest_Å": 1.39}]}, "the_modified_layer": {"about": "All in r²SCAN+rVV10, as means over each group. For the surface's own atoms, two numbers are the values before and after the modification. Bonds are judged by distance. A back bond joins two of the starting surface's atoms, other than H and terminal groups, and counts as broken once it's 25% longer or another atom has gone into it. ICOHP (more negative for a stronger covalent bond, and not a bond energy) and the bond order ICOBI come from our DFT code's own, still provisional projection, and compare only between bonds of the same elements. Bader's charges are left out where their basins are in doubt. Löwdin's depend on the projection, and show only trends. The starting surface already has atoms like the added ones, so which count as added, here and in the structure, goes only by matching their places, and differs from the net change. That also counts any contact that has only slipped across our limit for a bond, with hardly a move.", "added_atoms": [{"atoms": "3 F, bonded to 3 La, with at least one of those over 0.6 Å above it", "height_over_those_Å": -0.05, "Bader_charge_e": -0.8, "Löwdin_charge_e": -0.43, "F–La": {"length_Å": 2.466, "range_Å": [2.37, 2.66], "ICOHP_eV": -2.76, "ICOBI": 0.3}}, {"atoms": "3 F, bonded to 3 La", "height_over_those_Å": 1.02, "Bader_charge_e": -0.8, "Löwdin_charge_e": -0.46, "F–La": {"length_Å": 2.51, "range_Å": [2.35, 2.59], "ICOHP_eV": -2.6, "ICOBI": 0.3}}, {"atoms": "3 F, bonded to 2 La", "height_over_those_Å": 1.3, "Bader_charge_e": -0.79, "Löwdin_charge_e": -0.47, "F–La": {"length_Å": 2.367, "ICOHP_eV": -3.65, "ICOBI": 0.42}}, {"atoms": "3 F, bonded to 4 La, with at least one of those over 0.6 Å above it", "height_over_those_Å": -0.13, "Bader_charge_e": -0.82, "Löwdin_charge_e": -0.44, "F–La": {"length_Å": 2.567, "range_Å": [2.4, 2.64], "ICOHP_eV": -2.13, "ICOBI": 0.23}}], "net_change_in_the_count_of_F_atoms, by_their_bonds_to_atoms_other_than_H": {"F with 2": 3, "F with 3": 9}, "lowest_and_highest_added_atom_over_the_starting_top_Å": [-2.14, 0.42], "mean_distance_to_the_nearest_like_added_atom_Å": {"F": 2.62}, "the_surface's_atoms": [{"atoms": "9 La, bonded to 1 F of the added atoms", "rise_Å": 0.0, "Bader_charge_e": [2.19, 2.21], "change_of_Löwdin_charge_e": 0.03, "back_bonds_an_atom": {"before": 7.7, "kept": 6.7, "lost_in_the_exchange": 1.0}, "kept_back_bonds": {"to": "F, O", "length_Å": [2.446, 2.438], "ICOHP_eV": [-3.11, -3.2], "ICOBI": [0.395, 0.408]}}, {"atoms": "3 La, bonded to 4 F of the added atoms", "rise_Å": 0.31, "Bader_charge_e": [2.22, 2.32], "change_of_Löwdin_charge_e": 0.12, "back_bonds_an_atom": {"before": 7.0, "kept": 5.0, "lost_in_the_exchange": 2.0}, "kept_back_bonds": {"to": "F, O", "length_Å": [2.48, 2.53], "ICOHP_eV": [-2.81, -2.63], "ICOBI": [0.346, 0.326]}}, {"atoms": "3 La, bonded to 5 F of the added atoms", "rise_Å": 0.25, "Bader_charge_e": [2.22, 2.37], "change_of_Löwdin_charge_e": 0.16, "back_bonds_an_atom": {"before": 7.0, "kept": 4.0, "lost_in_the_exchange": 3.0}, "kept_back_bonds": {"to": "F", "length_Å": [2.505, 2.483], "ICOHP_eV": [-2.48, -2.56], "ICOBI": [0.282, 0.285]}}], "broken_back_bonds_in_the_cell": 0}, "levels_eV": {"about": "The edges are the highest filled and lowest empty levels on the mesh, from the vacuum over the top face. The whole slab's are often states of its untreated back, so the upper half's take only levels with a third or more of their weight above about the starting slab's middle, and can jump by 1 eV or more as a level crosses that share. They are a thin slab's, which may be surface states, and aren't the bulk's ionisation energy or electron affinity.", "edges": {"r²SCAN+rVV10": {"before": {"whole_slab": [-5.61, -1.07], "upper_half": [-6.32, -1.07]}, "after": {"whole_slab": [-6.23, -1.72], "upper_half": [-7.05, -1.72]}}, "HSE06": {"before": {"whole_slab": [-6.22, -0.87], "upper_half": [-7.08, -0.87]}, "after": {"whole_slab": [-6.87, -1.42], "upper_half": [-7.74, -1.05]}}}, "rise_of_the_vacuum_level_over_the_held_atoms'_potential": {"r²SCAN+rVV10": 0.63, "RPBE": 0.59, "rev-vdW-DF2": 0.6, "HSE06": 0.66}}, "other_structures": {"others_that_r²SCAN+rVV10_relaxed_to_within_0.01_to_0.2_eV_a_cell": 5, "some_with_other_sites_or_bonds (which needn't be the next lowest)": [{"r²SCAN+rVV10_energy_above_this_one_eV_a_cell": 0.13, "added_atoms": "5 F bonded to 4 La, with at least one of those over 0.6 Å above it; 2 F bonded to 2 La; 2 F bonded to 3 La; 2 F bonded to 3 La, with at least one of those over 0.6 Å above it; 1 F bonded to 2 La, with at least one of those over 0.6 Å above it. Broken bonds of the surface's own: 8. New ones: 6."}, {"r²SCAN+rVV10_energy_above_this_one_eV_a_cell": 3.17, "added_atoms": "6 F bonded to 2 La; 6 F bonded to 3 La. Broken bonds of the surface's own: 0."}]}, "structure": {"about": "Relaxed in r²SCAN+rVV10, in Cartesian Å, and without its 54 deepest atoms.", "cell": [[11.786, 0.0, 0.0], [-5.893, 10.207, 0.0], [0.0, 0.0, 31.0]], "added": ["F 0.78 8.62 13.74", "F -1.18 5.21 13.74", "F 8.64 1.81 13.74", "F 3.77 9.16 13.49", "F -0.16 2.35 13.49", "F 1.81 5.75 13.49", "F -2.12 5.76 11.31", "F -0.16 9.16 11.31", "F 7.70 2.35 11.31", "F 2.81 5.18 11.18", "F 4.77 8.58 11.18", "F 0.84 1.78 11.18"], "others": ["F 4.09 4.44 13.55", "F 2.12 1.04 13.55", "F 6.05 7.84 13.55", "F -2.01 7.96 13.13", "F 7.82 4.56 13.13", "F 5.85 1.15 13.13", "La 2.01 3.37 12.49", "La 3.97 6.78 12.49", "La -5.85 10.18 12.49", "La -0.01 6.80 12.43", "La 9.81 3.40 12.43", "La 1.96 10.21 12.43", "La 7.74 6.87 12.21", "La 3.81 0.07 12.21", "La 5.77 3.47 12.21", "O 3.85 2.31 11.57", "O 5.81 5.71 11.57", "O -4.01 9.11 11.56", "F 2.09 7.86 11.53", "F 0.13 4.46 11.53", "F 9.95 1.06 11.53", "F 1.98 10.19 9.95", "F -1.95 3.39 9.95", "F 0.02 6.79 9.95", "F 3.89 0.02 9.80", "F 7.82 6.82 9.80", "F 5.86 3.42 9.80", "F 11.77 0.00 9.66", "F 3.92 6.81 9.66", "F 1.95 3.40 9.66", "La 0.01 2.26 8.70", "La 1.97 5.66 8.70", "La 3.94 9.06 8.70", "La -3.96 9.09 8.69", "La 3.89 2.28 8.69", "La 5.86 5.69 8.69", "La 7.87 2.26 8.68", "La 0.01 9.06 8.68", "La -1.95 5.66 8.68"]}, "run_times": ["r²SCAN+rVV10 relaxation of the starting surface in our DFT code, with other functionals' single points, 2 runs (99 atoms): 763 to 1,169 s each on 16 vCPUs (AMD EPYC, Intel Xeon).", "r²SCAN+rVV10 relaxations of a gas in our DFT code, with other functionals' single points, 5 runs (2 to 4 atoms): 143 to 1,851 s each on 8 vCPUs (AMD EPYC, Intel Xeon).", "relaxations with the treatment undone, on the learned potential PET-MAD-S (1.6): 122 s on 16 vCPUs (Intel Xeon 6975P-C).", "HSE06 single points in our DFT code, from r²SCAN+rVV10's states, 2 runs (99 to 105 atoms): 49 to 78 s each on one H100.", "basin hopping on the learned potentials PET-MAD-XS and PET-MAD-S (1.6), 2 runs (105 atoms): 2,383 to 2,598 s each on 16 vCPUs (AMD EPYC, Intel Xeon).", "random changes to structures, with no calculation: 6 s on 4 vCPUs (Intel Xeon).", "relaxations with a learned potential, and not DFT (105 atoms): 9 s on one shared H100.", "r²SCAN+rVV10 relaxations of a coverage's candidates in our DFT code, with other functionals' single points (105 atoms): 7,406 s on 16 vCPUs (Intel Xeon).", "r²SCAN+rVV10 relaxations of the surfaces that products leave behind, in our DFT code, with other functionals' single points (101 atoms): 1,325 s on 16 vCPUs (Intel Xeon 6975P-C)."]}